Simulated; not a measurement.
{"formula": "AgSCl5", "space_group": "Imma", "property": "relaxed structure and formation energy", "method": {"name": "r²SCAN+rVV10", "program": "dft", "known_error": "On layered crystals in our tests, it missed measured formation enthalpies by 0.08 eV per atom and volumes by 1.9% on average. Its competing phases and elements may have used any of our builds. Put on one zero, their energies agreed within 0.13 meV per atom in nine of ten, but about one magnetic run in fifty ended in another state."}, "notes": ["A learned potential took the relaxation's first steps, and DFT finished it. No distortion of lower symmetry was looked for, except any that an order of spins or orbitals brings, so the crystal may be unstable against one.", "The hull is built from a list of measured and predicted phases of these elements, in the same method. Most of those were relaxed by a learned potential and then loosely by DFT, which in a few left the potential's cell as it was.", "In our tests the cohesive energies of 22 transition metals missed by 0.4 eV per atom on average, and a compound carries its elements' errors in proportion.", "A label such as Cl1 counts that element's sites, in the structure's order.", "The formation energy is relative to fcc Ag, orthorhombic S₈ and Cl₂ molecules.", "r²SCAN+rVV10 puts Cu's and Ag's filled d levels too high, so such a compound's gap is typically 1 to 2 eV too narrow, and can close."], "structure": {"cell": {"a": 6.949, "b": 8.384, "c": 13.168}, "sites": [["Ag", "4c", 0.25, 0.25, 0.25], ["S", "4e", 0, 0.25, 0.6472], ["Cl", "4e", 0, 0.25, 0.1093], ["Cl", "8h", 0, 0.0296, 0.3371], ["Cl", "8i", 0.2279, 0.25, 0.552]], "relaxed_in": "r²SCAN+rVV10", "before_relaxation": {"source": "a calculated one from the Alexandria database", "space_group": "Imma", "cell": {"a": 7.029, "b": 8.772, "c": 13.995}, "sites": [["Ag", "4c", 0.25, 0.25, 0.25], ["S", "4e", 0, 0.25, 0.636], ["Cl", "4e", 0, 0.25, 0.1235], ["Cl", "8h", 0, 0.0159, 0.3384], ["Cl", "8i", 0.2246, 0.25, 0.5461]]}}, "values": {"formation_energy_eV_per_atom": -0.36, "energy_above_hull_meV_per_atom": 89, "cohesive_energy_eV_per_atom": 2.19, "band_gap_eV": 1.14, "gap_is_direct": false, "least_direct_gap_eV": 1.25, "density_g_per_cm3": 2.75, "volume_Å3_per_atom": 27.4, "magnetic_order": "none", "dimensions_of_bonding": 2, "is_polar": false, "nearest_neighbours_Å": {"S–Cl": 2.02, "Ag–Cl": 2.54}, "neighbours": {"Ag": "6 Cl (2 at 2.54 and 4 at 2.78 Å) [AgCl₆ octahedron, angles 83 to 97°]", "S": "4 Cl (2 at 2.02 and 2 at 2.35 Å, the nearest two 103° apart)", "Cl1": "2 Ag at 2.54 Å (86° apart)", "Cl2": "1 S at 2.35 Å and 2 Ag at 2.78 Å", "Cl3": "1 S at 2.02 Å"}, "shortest_distances_of_other_pairs_Å": {"Ag–Ag": 3.47}, "lowest_mixture_of_other_formulas": [{"formula": "SCl4", "space_group": "C2/c", "share_of_atoms": 0.635, "formation_energy_eV_per_atom": -0.347, "structure_is_by_analogy": true}, {"formula": "Ag3Cl4", "space_group": "P-1", "share_of_atoms": 0.333, "formation_energy_eV_per_atom": -0.66, "structure_is_by_analogy": true}, {"formula": "S2Cl2", "space_group": "Fdd2", "share_of_atoms": 0.032, "formation_energy_eV_per_atom": -0.269, "structure_is_from": "the Materials Project"}], "energy_above_that_mixture_meV_per_atom": 89}, "notes_on_the_results": {"notes": ["Through its 6 Cl, Ag shares faces with 2 Ag, and corners with 4 S. Through its 4 Cl, S shares corners with 4 Ag.", "The strongest bonds, judged by their lengths, form layers, and the shortest contact between those is Cl–Cl at 2.84 Å.", "Another structure of this formula, one built by analogy with a form of AuSCl₅, in space group P2_1/c, lies 23 meV per atom below the crystal. That structure has a formation energy of −0.383 eV per atom and 25.9 Å³ per atom, and is listed with 28 atoms in its primitive cell. On its own mesh of k-points, that structure's gap is 1.1 eV in r²SCAN+rVV10.", "No lower state came from starting with parallel or opposed spins.", "The band gap is indirect, from the zone-boundary point k = (0, 0, 1) to the zone-boundary point k = (0, 0.5, 0.5). The least direct gap lies at the zone-boundary point k = (0, 0.5, 0.5). Here k is in the reciprocal axes of the conventional cell."]}, "run_times": {"relaxation_and_ground_state": ["The learned potential PET-MAD, first guess at the structure, which DFT may not use (14 atoms): 14 s on 4 vCPUs (AMD EPYC).", "r²SCAN+rVV10 single point, 3 runs (14 atoms): from 10 s (16 k-points, light settings) to 21 s (24 k-points, spin-polarised) on 4 vCPUs (Intel Xeon), summing to 46 s.", "r²SCAN+rVV10 relaxation, 2 runs (14 atoms): 6 s (120 k-points, 2 steps) and 16 s (24 k-points, 12 steps) on 16 vCPUs.", "r²SCAN+rVV10 single point with band energies (14 atoms, 32 k-points, bands at 46 k-points): 11 s on 16 vCPUs (Intel Xeon).", "r²SCAN+rVV10 single point with band energies (14 atoms, 32 k-points, bands at 21 k-points): 18 s on 4 vCPUs (Intel Xeon).", "Together these used 14 vCPU-minutes."]}}